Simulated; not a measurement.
{"formula": "EuRu4Sb12", "space_group": "Im-3", "property": "magnetic ground state among collinear orders", "method": {"name": "r²SCAN", "program": "dft", "known_error": "On compounds whose moments are Eu's in our tests, it told rightly whether a magnet has a net moment or is an antiferromagnet in 40 of 65, gave a net moment to 25 of the 51 antiferromagnets, and gave moments to all 6 that have no magnetic order. Its competing phases and elements may have used any of our builds. Put on one zero, their energies agreed within 0.13 meV per atom in nine of ten, but about one magnetic run in fifty ended in another state."}, "notes": ["The moments are spins alone, and a site's is that within a sphere whose radius is about 0.4 of its atom's shortest bond.", "The values with spin–orbit coupling rest on a further run, with no atom moved and the spins started along c. All the others leave it out.", "The polarisation is averaged over about 0.1 eV.", "Eu's filled 4f levels lie too high, and can add states of one spin at the Fermi level, so the polarisation may be far too large.", "r²SCAN puts Eu's filled 4f levels too high, which narrows the gap of a compound of divalent Eu or closes it, and its volume can be 5% too small.", "r²SCAN can choose the wrong magnetic order in a metal."], "caution": "Some of these results are doubtful; see the notes after them.", "values": {"magnetic_order": "ferromagnetic", "kind_of_order_is_decided_in_this_method": false, "net_moment_μB_per_formula_unit": 6.4, "magnetisation_T": 0.18, "site_moments_μB": {"Eu": 6.87, "Ru": -0.08}, "spin_polarisation_at_fermi_level_percent": 28, "with_spin_orbit": {"sizes_of_spin_moments_μB": {"Eu": 6.83}, "net_spin_moment_μB_per_formula_unit": 6.35}, "without_it_on_the_same_k_points": {"sizes_of_spin_moments_μB": {"Eu": 6.87}, "net_spin_moment_μB_per_formula_unit": 6.34}, "list_of_orders": [{"order": "parallel spins", "energy_meV_per_magnetic_atom": 0}, {"order": "spins opposed in all of the Eu–Eu pairs at 8.09 Å", "energy_meV_per_magnetic_atom": 2.9}, {"order": "spins opposed in half of the Eu–Eu pairs at 8.09 Å", "energy_meV_per_magnetic_atom": 5.6}]}, "measured": ["The measured magnetic order of its Eu atoms is ferromagnetic, by magnetisation measurements, on a single crystal, at low temperature (Bauer et al., Journal of Physics: Condensed Matter, 2004).", "A real order can be non-collinear, or repeat over a longer distance than any of the few arrangements that are calculated.", "Measured: saturation moment per atom 0.429 μB (filled skutterudite, single crystal, printed per Eu).", "Measured: saturation moment per atom 0.365 μB (filled skutterudite, polycrystal, 2.1 K, saturated above 1 T).", "Measured: saturation moment per atom 0.3647 μB (polycrystal, 2.1 K, magnetisation).", "Measured: saturation moment per atom 0.4294 μB (1.8 K, magnetisation)."], "structure": {"cell": {"a": 9.341}, "sites": [["Eu", "2a", 0, 0, 0], ["Ru", "8c", 0.25, 0.25, 0.25], ["Sb", "24g", 0, 0.1581, 0.3421]], "relaxed_in": "r²SCAN", "starting_structure": "a calculated one from the Materials Project"}, "ground_state": {"method": "r²SCAN", "program": "dft", "energy_above_hull_meV_per_atom": 0}, "notes_on_the_results": {"notes": ["By their coarse meshes of k-points, the list's energies can be several meV off.", "The magnetic order is undecided, since the lowest states are too close to rank with confidence. One of them has opposed spins and no net moment, and the values are for another.", "This is the lowest state found from three collinear starts. The list's distances and energies, per Eu, are from rougher runs with fewer k-points, on the structure relaxed from parallel spins. With the full k-points, and relaxed only where that promised a gain, the best other state lies 3.8 meV per Eu higher."]}}